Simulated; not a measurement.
{"formula": "BaLaCuTe2S", "space_group": "Cmcm", "property": "electric field gradients and quadrupole couplings", "method": {"name": "r²SCAN+rVV10", "program": "dft", "known_error": "In our tests on 74 crystals, 83 quadrupole couplings of various elements lay typically 10% from the measured ones, and within 25% four times in five, though small ones can be far off."}, "notes": ["The gradients are for atoms at rest. Vzz is the tensor's principal value of largest size. A coupling is the size of eQVzz/h, for the isotope's tabulated quadrupole moment Q (Stone, IAEA, INDC(NDS)-0833, 2021).", "Spin–orbit coupling is left out, which can move the gradients at and beside Te. In our tests it moved some heavy elements' by next to nothing, and Bi's in Bi₂Se₃ by over half.", "The remaining notes are on the crystal's structure and ground state.", "r²SCAN+rVV10 puts Cu's and Ag's filled d levels too high, so such a compound's gap is typically 0.6 to 1.1 eV too narrow, and can close.", "With spin–orbit coupling a gap in r²SCAN+rVV10 is usually too narrow, so it needn't be nearer the real one than the gap without."], "values": {"sites": {"Ba": {"Vzz_1e21_V_per_m2": 0.68, "asymmetry": 0.65, "isotope": "137Ba", "quadrupole_coupling_size_MHz": 3.89, "highest_NQR_line_MHz": 2.08}, "La": {"Vzz_1e21_V_per_m2": -5.4, "asymmetry": 0.02, "isotope": "139La", "quadrupole_coupling_size_MHz": 26.9, "highest_NQR_line_MHz": 5.77}, "Cu": {"Vzz_1e21_V_per_m2": 0.88, "asymmetry": 0.79, "Vzz_axis": "along b", "isotope": "63Cu", "quadrupole_coupling_size_MHz": 4.69, "highest_NQR_line_MHz": 2.58}, "Te": {"Vzz_1e21_V_per_m2": 15.7, "asymmetry": 0.45}, "S": {"Vzz_1e21_V_per_m2": 6.85, "asymmetry": 0.64, "isotope": "33S", "quadrupole_coupling_size_MHz": 11.5, "highest_NQR_line_MHz": 6.12}}}, "structure": {"cell": {"a": 4.382, "b": 14.683, "c": 10.999}, "sites": [["Ba", "4c", 0, 0.2811, 0.25], ["La", "4a", 0, 0, 0], ["Cu", "4c", 0, 0.5289, 0.25], ["Te", "8f", 0, 0.3527, 0.5702], ["S", "4c", 0, 0.9428, 0.25]], "relaxed_in": "r²SCAN+rVV10", "starting_structure": "a calculated one from the Open Quantum Materials Database"}, "ground_state": {"method": "r²SCAN+rVV10", "program": "dft", "energy_above_hull_meV_per_atom": 43, "magnetic_order": "none"}, "notes_on_the_results": {"notes": ["By Löwdin's projections, Cu's d orbitals hold 9.81 electrons, and dxy + dx²−y² − (dxz + dyz)/2 − dz² is −0.01, with z along the axis of Vzz. These counts move charge from anions to cations, so they compare only between sites with like neighbours, and to about 0.03 electron. A positive imbalance makes Vzz more positive, but uneven p orbitals, which aren't counted, often outweigh it."]}, "run_times": {"this_property": ["r²SCAN+rVV10 single point with electric field gradients (12 atoms, 120 k-points): 21 s on 4 vCPUs (AMD EPYC).", "r²SCAN+rVV10 single point (12 atoms, 120 k-points): 32 s on 4 vCPUs (AMD EPYC).", "Together these used 3.5 vCPU-minutes."]}}